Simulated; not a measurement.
{"formula": "Sr2(HF2)(PF6)F2", "space_group": "P-1", "property": "band gap", "method": {"name": "HSE06, without phonons or spin–orbit coupling, but for the values that name the coupling", "program": "dft"}, "notes": ["Coordinates of k are in the reciprocal axes of the conventional cell."], "caution": "The crystal's structure or ground state is in some doubt; see the notes after the results.", "values": {"band_gap_eV": 8.94, "gap_type": "direct", "valence_top_at": "Γ", "conduction_bottom_at": "Γ", "least_direct_gap_eV": 8.94, "band_gap_with_spin_orbit_eV": 8.94}, "structure": {"cell": {"a": 4.574, "b": 4.848, "c": 9.079, "alpha": 83.85, "beta": 69.22, "gamma": 77.27}, "sites": [["Sr", "2i", 0.3556, 0.568, 0.3234], ["P", "1a", 0, 0, 0], ["H", "1f", 0.5, 0, 0.5], ["F", "2i", 0.0938, -0.0222, 0.1573], ["F", "2i", 0.2103, 0.2396, 0.9269], ["F", "2i", 0.173, 0.5194, 0.6073], ["F", "2i", 0.3096, 0.7579, 0.922], ["F", "2i", 0.3974, 0.0398, 0.4003]], "relaxed_in": "r²SCAN", "starting_structure": "a calculated one from the Open Quantum Materials Database"}, "ground_state": {"method": "r²SCAN", "program": "dft", "energy_above_hull_meV_per_atom": 14, "band_gap_eV": 7.55, "magnetic_order": "none"}, "notes_on_the_results": {"notes": ["The valence bands are as high at the zone-boundary point k = (0.5, 0.5, 0.5), to within 0.01 eV.", "Spin–orbit coupling doesn't change the gap in r²SCAN on this structure, and so is taken not to change HSE06's.", "The remaining notes are on the crystal's structure and ground state.", "The crystal's relaxation moved far from the starting structure."], "on_the_method": {"known_error": "In our tests on 19 halides to which it gave over 6 eV, HSE06 was 2 eV narrower than the measured gap on average."}}, "run_times": {"this_property": ["HSE06 single point with band energies (14 atoms, 32 k-points, bands at 4 k-points): 21 s on 16 vCPUs (Intel Xeon).", "r²SCAN+SOC single point with band energies (14 atoms, 60 k-points, with a search for the band edges over many further k-points): 23 s on 16 vCPUs (Intel Xeon).", "Together these used 12 vCPU-minutes.", "Of these, the runs added for a study of the band edges with spin–orbit coupling (methods run: r²SCAN+SOC) used 6.1 vCPU-minutes.", "A calculation may also rest on runs that weren't added for it."]}}